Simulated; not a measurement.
{"formula": "CaAc2InN", "space_group": "P4/mmm", "property": "plasma frequency and Fermi velocity", "method": {"name": "r²SCAN+rVV10", "program": "The DFT code and BoltzTraP2 26.3.1", "known_error": "In our tests on 28 metals, its plasma frequencies missed the measured ones by 13% in the median and were mostly too high, most of all in the magnets Fe and FeSn, at 1.7 and 2.6 times the measured."}, "notes": ["BoltzTraP2 interpolated the bands from 900 irreducible k-points. The sums over the Fermi surface are at 300 K, without spin–orbit coupling. The plasma frequency is Drude's, unscreened. All electrons are taken to have one mean free path λ, which isn't calculated. Correlations that make electrons heavier are left out."], "caution": "Some of these results are doubtful; see the notes after them.", "structure": {"cell": {"a": 5.338, "c": 4.971}, "sites": [["Ca", "1a", 0, 0, 0], ["Ac", "2e", 0, 0.5, 0.5], ["In", "1c", 0.5, 0.5, 0], ["N", "1b", 0, 0, 0.5]], "relaxed_in": "r²SCAN+rVV10", "starting_structure": "a calculated one from the Alexandria database"}, "values": {"plasma_frequency_eV": 1.41, "rms_fermi_velocity_1e5_m_per_s": 3.7, "resistivity_times_mean_free_path_1e-16_ohm_m2": 99.4, "lowest_plasma_frequency_eV": 1.38, "highest_plasma_frequency_eV": 1.46, "resistivity_times_mean_free_path_along_best_axis_1e-16_ohm_m2": 94.7, "resistivity_times_mean_free_path_along_worst_axis_1e-16_ohm_m2": 102}, "ground_state": {"method": "r²SCAN+rVV10", "program": "dft", "energy_above_hull_meV_per_atom": 0, "magnetic_order": "none"}, "notes_on_the_results": {"notes": ["The plasma frequency is 1.38 eV in the ab plane and 1.46 along c, with a root mean square of 1.41. On their own k-mesh, these sums have 0.16 states per eV and atom at the Fermi level.", "The resistivity times λ is 102 × 10⁻¹⁶ Ω m² in the ab plane and 94.7 along c, with a harmonic mean of 99.4.", "In this method it has few carriers, whose number rests on a slight overlap of the bands, so these figures are only rough."]}, "run_times": {"this_property": ["r²SCAN+rVV10 single point with band energies, 2 runs (5 atoms, 320 k-points): 22 s (bands at 63 k-points) and 31 s (bands at 150 k-points) on 4 vCPUs (Intel Xeon).", "r²SCAN+rVV10 single point with band energies, 5 runs (5 atoms, 320 k-points): from 10 s to 19 s (both of those: bands at 320 k-points) on 16 vCPUs (Intel Xeon), summing to 73 s.", "BoltzTraP2, band interpolation and Boltzmann transport, 4 runs (5 atoms, 5 bands): from 2 s (150 irreducible k-points) to 9 s (900 irreducible k-points) on 4 vCPUs (AMD EPYC), summing to 18 s.", "Together these used 24 vCPU-minutes."]}}